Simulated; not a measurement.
{"formula": "CsGeVCl6", "space_group": "P312", "property": "refractive index and optical absorption", "method": {"name": "r²SCAN+U+rVV10 by independent particles, moved to HSE06's gap, without excitons, local fields, phonons or spin–orbit coupling", "program": "dft", "known_error": "We have no test on magnets, and in our tests on 54 other crystals with direct gaps over 1.2 eV, it missed the refractive index measured below the gap by 3% on average."}, "notes": ["HSE06 can hold up moments and open a false gap in a compound that is really a metal, as many with one d electron or a mixed valence are.", "The onsets share the error of HSE06's gap. In our tests on 44 magnetic insulators of 3d metals, HSE06 missed the measured gap, mostly an edge of absorption, by 0.7 eV on average, and was usually too wide.", "Coordinates of k are in the reciprocal axes of the conventional cell.", "The remaining notes are on the crystal's structure and ground state.", "In our tests on five chlorides and bromides, the gap in r²SCAN with a U was up to 1.5 eV too narrow.", "r²SCAN+U+rVV10 can choose the wrong magnetic order, or give one to a crystal that really has none."], "caution": "Some of these results are doubtful; see the notes after them.", "values": {"refractive_index_at_long_wavelengths": 1.87, "electronic_permittivity": 3.48, "refractive_index_at_589_nm": 1.68, "refractive_index_at_589_nm_by_polarisation": {"across c": 1.76, "along c": 1.81}, "birefringence_at_long_wavelengths": 0.145, "birefringence_at_589_nm": 0.049, "abbe_number": null, "onset_of_direct_absorption_at_1_per_μm_eV": 1.97, "onset_above_band_gap_eV": 0.0, "onset_of_direct_absorption_at_10_per_μm_eV": 2.01, "direct_absorption_at_589_nm_per_μm": 21, "efficiency_of_an_ideal_solar_cell_0.5_μm_thick_by_direct_absorption_percent": 17.8}, "structure": {"cell": {"a": 6.552, "c": 7.679}, "sites": [["Cs", "1a", 0, 0, 0], ["Ge", "1d", "1/3", "2/3", 0.5], ["V", "1f", "2/3", "1/3", 0.5], ["Cl", "6l", 0.3768, 0.0276, 0.6814]], "relaxed_in": "r²SCAN+U+rVV10 (U = 1 eV on V)", "starting_structure": "a calculated one from the Alexandria database"}, "ground_state": {"method": "r²SCAN+U+rVV10", "program": "dft", "energy_above_hull_meV_per_atom": 88, "magnetic_order": "ferromagnetic", "kind_of_order_is_decided_in_this_method": false}, "notes_on_the_results": {"notes": ["Every transition is moved up by 1.17 eV, which makes the least direct gap 1.97 eV, as in HSE06. That is also its band gap.", "The transition across r²SCAN+U+rVV10's least direct gap, at a point near k = (0.67, −0.33, 0.17), is weak: its Kane energy 2|p|²/m is 0.13 eV, as a mean over polarisations (0.19 across c and 0.00 along c). No transition at that point up to 3.0 eV higher has a mean Kane energy of 1 eV. But absorption is strong just above that gap, so the transition across the least direct gap doesn't describe the edge.", "Some polarisation reaches 1 per μm at 1.97 eV, but from 3.28 to 3.84 eV none does, and only at 3.86 eV do they all. By axis, it is first reached at 1.97 eV across c and 3.85 eV along c. In between, the strongest absorption falls back to 0.00 per μm, at 3.42 eV.", "Up to 9 eV, the mean ε₂, smoothed by 0.1 eV, has 7 peaks, of which the lowest in energy and the most prominent are 2.2 at 2.1 eV, 4.0 at 6.3 eV, 4.7 at 7.3 eV and 4.6 at 8.1 eV.", "Light of 589 nm lies above the direct gap, so the index there is the real part of a complex one, which we haven't tested and which can change fast with the wavelength. The mean index doesn't rise from 656 nm to 486, where it is 2.17 and 1.77, so it has no Abbe number.", "Sunlight (AM1.5G) offers 15.2 mA/cm² above the band gap of 1.97 eV, of which a film 500 nm thick on a mirror, with no reflection at its front, absorbs 11.6. With only the radiative loss of a perfect absorber with that gap, a film's efficiency would be 17.8%. That is as uncertain as the absorption near the edge.", "The shift exceeds the gap that it corrects, so the strength of the absorption near the edge is uncertain. Where that absorption is strong, the index is uncertain too, even at long wavelengths. In a magnet one shift for all transitions is crude, and those within an ion's own shell, which colour many such crystals, are missing.", "A weaker band lies below the main absorption, and the onset at 1 per μm may be either's.", "The remaining notes are on the crystal's structure and ground state.", "The magnetic order is undecided, since the lowest states are too close to rank with confidence."]}, "run_times": {"this_property": ["HSE06 single point with band energies (9 atoms, 24 k-points, bands at 3 k-points, spin-polarised): 1.7 min on 16 vCPUs (Intel Xeon).", "r²SCAN+U+rVV10 single point with independent-particle optics (9 atoms, 192 k-points, 95 bands, k·p interpolation between the k-points, spin-polarised): 37 s on 16 vCPUs (Intel Xeon).", "r²SCAN+U+rVV10 single point with independent-particle optics (9 atoms, 192 k-points, 1 k-point for the optics, 21 empty bands, spin-polarised): 61 s on 16 vCPUs (Intel Xeon).", "Together these used 54 vCPU-minutes."]}}